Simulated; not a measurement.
{"formula": "Rb2LiMoF6", "space_group": "Fm-3m", "property": "relaxed structure and formation energy", "method": {"name": "r²SCAN+U (U = 2.7 eV on Mo)", "program": "dft", "known_error": "On oxides and halides with a U in our tests, it missed measured formation enthalpies by 0.03 eV per atom and volumes by 1% on average. Its competing phases and elements may have used any of our builds. Put on one zero, their energies agreed within 0.13 meV per atom in nine of ten, but about one magnetic run in fifty ended in another state."}, "notes": ["A learned potential took the relaxation's first steps, and DFT finished it. No distortion of lower symmetry was looked for, except any that an order of spins or orbitals brings, so the crystal may be unstable against one.", "The hull is built from a list of measured and predicted phases of these elements, in the same method. Most of those were relaxed by a learned potential and then loosely by DFT, which in a few left the potential's cell as it was.", "The energies of the metals with a U, and of O₂, F₂ and Cl₂, each have a shift that is fitted to measured formation enthalpies.", "In our tests on fluorides of Cr and Co, the method favoured the metal's higher valence by about 0.2 eV per metal atom, which bears on the energy above the hull.", "The formation energy is relative to bcc Rb, bcc Li, Mo's fitted energy and F₂'s fitted energy.", "Our list of phases has no other structure of this formula, so none was compared.", "The relaxed crystal is itself among the listed phases, one from the Materials Project.", "Its gap is called direct or indirect in the zone of the magnetic cell, which is twice as large as the crystal's primitive cell and folds its bands.", "The gap in r²SCAN+U may be too narrow, but a U on Mo or W can also open a gap in a crystal that is really a metal.", "r²SCAN+U can choose the wrong magnetic order, or give one to a crystal that really has none."], "caution": "Some of these results are doubtful; see the notes after them.", "structure": {"cell": {"a": 8.342}, "sites": [["Rb", "8c", 0.25, 0.25, 0.25], ["Li", "4a", 0, 0, 0], ["Mo", "4b", 0.5, 0.5, 0.5], ["F", "24e", 0.2518, 0, 0]], "relaxed_in": "r²SCAN+U (U = 2.7 eV on Mo)", "before_relaxation": {"source": "a calculated one from the Materials Project", "space_group": "Fm-3m", "cell": {"a": 8.502}, "sites": [["Rb", "8c", 0.25, 0.25, 0.25], ["Li", "4a", 0, 0, 0], ["Mo", "4b", 0.5, 0.5, 0.5], ["F", "24e", 0.2544, 0, 0]]}}, "values": {"formation_energy_eV_per_atom": -3.041, "energy_above_hull_meV_per_atom": 0, "band_gap_eV": 4.92, "gap_is_direct": false, "least_direct_gap_eV": 5.02, "density_g_per_cm3": 4.44, "volume_Å3_per_atom": 14.51, "magnetic_order": "antiferromagnetic", "kind_of_order_is_decided_in_this_method": false, "net_moment_μB_per_formula_unit": 0.0, "dimensions_of_bonding": 3, "is_polar": false, "nearest_neighbours_Å": {"Mo–F": 2.07, "Li–F": 2.1, "Rb–F": 2.95}, "neighbours": {"Rb": "12 F at 2.95 Å [RbF₁₂ cuboctahedron]", "Li": "6 F at 2.10 Å [LiF₆ octahedron]", "Mo": "6 F at 2.07 Å [MoF₆ octahedron]", "F": "1 Mo at 2.07 Å, 1 Li at 2.10 Å and 4 Rb at 2.95 Å"}, "shortest_distances_of_other_pairs_Å": {"Rb–Li": 3.61, "Rb–Mo": 3.61}, "lowest_mixture_of_other_formulas": [{"formula": "Rb2MoF5", "space_group": "Pnma", "share_of_atoms": 0.8, "formation_energy_eV_per_atom": -2.977, "structure_is_from": "Alexandria"}, {"formula": "LiF", "space_group": "Fm-3m", "share_of_atoms": 0.2, "formation_energy_eV_per_atom": -3.182, "structure_is_from": "the Materials Project"}], "energy_above_that_mixture_meV_per_atom": -23}, "notes_on_the_results": {"notes": ["The lowest orders that were compared lie within 1 meV per magnetic atom of each other, so in this method the crystal would order only below about 10 K, if at all, unless other pairs of spins couple more strongly.", "Through its 6 F, Li shares corners with 6 Mo. Through its 6 F, Mo shares corners with 6 Li. That count leaves out Rb.", "The magnetic order is undecided, since the lowest states are too close to rank with confidence.", "Occupations of the d shells' natural orbitals, out of 1 for each spin, with U = 2.7 eV on Mo: Mo, majority 0.99 × 3, 0.23 × 2 and minority 0.20 × 2, 0.10 × 3."]}, "run_times": {"relaxation_and_ground_state": ["r²SCAN+U single point, 6 runs (spin-polarised): from 7 s (10 atoms, 4×4×4 k-mesh, light settings) to 18 s (10 atoms, 432 k-points) on 4 vCPUs (Intel Xeon), summing to 75 s.", "r²SCAN+U single point (20 atoms, 216 k-points, spin-polarised): 19 s on 16 vCPUs (Intel Xeon).", "r²SCAN+U relaxation (10 atoms, 4×4×4 k-mesh, spin-polarised, 5 steps): 15 s on 4 vCPUs (Intel Xeon).", "r²SCAN+U single point (10 atoms, 4×4×4 k-mesh, light settings): 4 s on 4 vCPUs (Intel Xeon).", "r²SCAN+U single point with band energies, 3 runs (20 atoms, 216 k-points, spin-polarised): from 9 s (bands at 12 k-points) to 29 s (bands at 65 k-points) on 16 vCPUs, summing to 56 s.", "Together these used 26 vCPU-minutes."]}}